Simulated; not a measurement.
{"formula": "Y3Sc3IrSi2", "space_group": "P-62m", "property": "Mössbauer parameters", "of": {"nucleus": "193Ir"}, "method": {"name": "r²SCAN", "program": "dft", "known_error": "These runs use the DFT code's usual PAW data, as the ground state did."}, "notes": ["The hyperfine field rests on the calculated magnetic order, leaves out its orbital and dipolar parts, which can be as large, and isn't given as a value. It has hardly been tested at this nucleus, and may be several times off.", "Spin–orbit coupling is left out, which can move the gradients at and beside Ir. In our tests it moved some heavy elements' by next to nothing, and Bi's in Bi₂Se₃ by over half.", "The gradients are those of the magnetic state, whose order, uneven filling of the orbitals or slight distortion can give a site a gradient or an asymmetry that the structure's symmetry forbids."], "caution": "The crystal's structure or ground state is in some doubt; see the notes after the results.", "structure": {"cell": {"a": 7.475, "c": 4.204}, "sites": [["Y", "3f", 0.4118, 0, 0], ["Sc", "3g", 0.7584, 0, 0.5], ["Ir", "1a", 0, 0, 0], ["Si", "2d", "1/3", "2/3", 0.5]], "relaxed_in": "r²SCAN", "starting_structure": "a guess, made by putting other elements into another crystal's structure, and relaxing or resizing it with learned potentials"}, "values": {"sites": {"Ir": {"isomer_shift_mm_per_s": 2.31, "quadrupole_splitting_mm_per_s": 0.71, "Vzz_1e21_V_per_m2": 4.61, "asymmetry": 0, "Vzz_axis": "along c", "contact_hyperfine_field_T": null}}}, "ground_state": {"method": "r²SCAN", "program": "dft", "energy_above_hull_meV_per_atom": 0, "magnetic_order": "ferromagnetic"}, "notes_on_the_results": {"notes": ["The parameters are for atoms at rest. Velocities are for the γ ray of 73 keV. The splitting has the sign of eQVzz, for the ground level's tabulated quadrupole moment Q of +751 mb (Stone, IAEA, INDC(NDS)-0833, 2021).", "At Ir the calculation gives a contact hyperfine field of −1.6 T, counted as positive along the crystal's net spin moment.", "By Löwdin's projections in the DFT code, Ir's d orbitals hold 8.04 electrons, and dxy + dx²−y² − (dxz + dyz)/2 − dz² is +0.02, with z along the axis of Vzz. These counts move charge from anions to cations, so they compare only between sites with like neighbours, and to about 0.03 electron. A positive imbalance makes Vzz more positive, but uneven p orbitals, which aren't counted, often outweigh it.", "The isomer shift is against Ir metal, from the density at the nucleus by a straight line that is fitted to the measured shifts of 7 sites. So few sites make the known error itself unsure, and five of them are complex ions, which we calculated in salts of our own choice.", "The remaining notes are on the crystal's structure and ground state.", "DFT often gives a metal weak moments that the real one lacks, so this one's may not be real."]}, "run_times": {"this_property": ["r²SCAN single point with electric field gradients (9 atoms, 2,420 k-points, spin-polarised): 4.0 min on 4 vCPUs (Intel Xeon).", "r²SCAN single point with electric field gradients on a coarser k-mesh as a check (9 atoms, 1,215 k-points, spin-polarised): 7.0 min on 4 vCPUs (Intel Xeon).", "r²SCAN single point (9 atoms, 588 k-points, spin-polarised): 98 s on 4 vCPUs (AMD EPYC).", "Together these used 51 vCPU-minutes."]}}